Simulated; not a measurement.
{"formula": "MnF3", "space_group": "P321", "property": "Bader charges", "method": {"name": "r²SCAN+U (U = 1.7 eV on Mn), with Bader's analysis of the density", "program": "our DFT code", "known_error": "In our tests on over 100 crystals, our DFT code's and VASP's mean charges of an element differed by 0.01 e in the median, and by about 0.3 e at most, in perchlorates, where our DFT code's match a calculation with all the electrons."}, "notes": ["A Bader charge is not an oxidation state: in a salt it's usually smaller, and in an alloy it also counts how the atoms share the space.", "Our own script averages the atoms' charges, and gives any maximum of the density on a bond between two like atoms of a non-metal or metalloid to those atoms.", "The remaining notes are on the crystal's structure and ground state.", "In our tests on five chlorides and bromides, the gap in r²SCAN with a U was up to 1.5 eV too narrow. We have tested no fluoride, whose gap may be several eV too narrow.", "r²SCAN+U can choose the wrong magnetic order, or give one to a crystal that really has none."], "caution": "The crystal's structure or ground state is in some doubt; see the notes after the results.", "values": {"mean_charges_e": {"Mn": 2.08, "F": -0.69}, "mean_basin_volumes_Å3": {"Mn": 7.6, "F": 13.1}}, "structure": {"cell": {"a": 8.404, "c": 4.613}, "sites": [["Mn", "3e", 0.3328, 0, 0], ["Mn", "3f", 0.664, 0, 0.5], ["F", "6g", 0.0974, 0.5559, 0.2603], ["F", "6g", 0.1141, 0.8751, 0.2639], ["F", "6g", 0.2034, 0.4324, 0.7735]], "relaxed_in": "r²SCAN+U (U = 1.7 eV on Mn)", "starting_structure": "a calculated one from the Materials Project"}, "ground_state": {"method": "r²SCAN+U", "program": "our DFT code", "energy_above_hull_meV_per_atom": 19, "magnetic_order": "ferromagnetic"}, "notes_on_the_results": {"notes": ["The remaining notes are on the crystal's structure and ground state.", "The crystal lies 19 meV per atom above another structure of this formula, a measured one (COD 2310706) in space group C2/c.", "The gap depends on the magnetic order: on the k-points of the final runs in r²SCAN+U, an order with opposed spins at +13.6 meV per Mn has a gap about 0.4 eV wider than the given order's."]}, "run_times": {"this_property": ["Our DFT code, r²SCAN+U single point with Bader charges (24 atoms, 180 k-points, spin-polarised): 50 s on 16 vCPUs (AMD EPYC)."]}}